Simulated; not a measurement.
{"material": "Li2AuGa", "space_group": "F-43m (216)", "method": "Plane-wave PAW DFT in our DFT code, on a perfect, fully ordered crystal, which may really be disordered, or stable only at another pressure or temperature. The main method, r²SCAN, relaxed it at 0 K within its space group, and searched its primitive cell for a lower electronic or magnetic state. Its Fermi surface is in r²SCAN, PBEsol, LAK (the meta-GGA of Lebeda, Aschebrock and Kümmel), HSE06 and r²SCAN with spin–orbit coupling, all from that structure and any moments, with no further search. Spin–orbit coupling is left out unless it's named. The interpolated bands were cut into sheets at a row of energies, for a thermal mean at 295 K, and Chambers's formula was summed over the electrons' semiclassical orbits on them, without magnetic breakdown. Except in any section on phonons, the scattering isn't calculated. Every state is assumed to have either the same mean free path λ or the same relaxation time, whose size then cancels from the weak-field Hall coefficient.", "definitions": "The Hall tensor R is that of E = (R B) × J, and is negative for electrons. Its mean is a third of its trace. The Hall density is 1/|eR|, from that mean, and counts the carriers only for a single round pocket. ρλ is the resistivity times an equal path, and its mean is that of the mean conductivity. The Hall mobility is the size of the mean R over the mean resistivity, so in an anisotropic metal it mixes directions. It's left out where the anisotropy is extreme, or puts it above the mobility for every choice of axes. The ballistic conductance is per area of the named plane. x lies along a, y in the plane of a and b, and z at right angles to both.", "tests": "Our tests, as shares of a Hall tensor's largest component (or of 0.5e-10 m³/C, if that is more), for assumed scattering: in the main method, finer meshes and sheets moved about 4,000 metals' tensors at 0 K by a median 0.3%, about one in 100 by over 10%, and the worst by 56%. Our own sum over the triangles stands in for the orbits where the usual sheets failed, where ρλ differs over tenfold between directions, or where the tensors at 0 and 295 K lie very far apart. In PBEsol, VASP with BoltzTraP2 repeated 131 cells of up to 8 atoms within a median 2.5% for equal paths and 5% for equal times, though a tenth were over about 20% off, and the worst 73%. The finer settings moved the mean transverse magnetoresistance at 100 T nm by a median 0.3% of itself and up to 20%, where it's over 0.001%. HSE06's k-mesh is twice as coarse as the others', and neither it nor the phonons' meshes were tested.", "lab_check": "Our Hall coefficients missed their lab check, which was fixed beforehand for equal paths. In 15 nonmagnetic compounds at room temperature, two of them silicides and none an aluminide, the main method's differed from the measured ones by a median 59%, with one sign wrong, and 5 of 14 elements' signs were wrong too. For equal times the compounds' differed by 57%, with no sign wrong. With the phonons' own scattering they differed by 39%, with no sign wrong, in the 14 that gave a value. Most of the measurements are of films or were read off figures, and three doubtful ones were left out. Other studies of three of our worst misses, which we looked for only afterwards, differ from those used by up to tenfold and lie nearer to ours, so these figures may overstate our errors up to twofold.", "series": ["Crystals in F-43m with 1 Ga, 1+1 Li and 1 X in the primitive cell: Hall coefficients", "Crystals in F-43m with 1 Au, 1+1 Li and 1 X in the primitive cell: Hall coefficients"], "doubts": ["Some of these results are doubtful; see the notes after them."], "with_the_phonons'_scattering": {"method": "The linearised Boltzmann equation was solved at 295 K, at each functional's own 0 K lattice and without spin–orbit coupling, with harmonic phonons and their couplings from density-functional perturbation theory. It leaves out thermal expansion, anharmonicity, defects and all other scattering. The mean free path is ρλ over the resistivity, averaged over three axes.", "by_method": {"r²SCAN": {"Hall_coefficient_1e-10_m3_C": 1.15, "resistivity_uohm_cm": 8.53, "mean_free_path_nm": 10.5, "Hall_mobility_cm2_V_s": 13.0, "cell_lengths_A": [6.171, 6.171, 6.171]}, "PBEsol": {"Hall_coefficient_1e-10_m3_C": 1.12, "resistivity_uohm_cm": 8.19, "mean_free_path_nm": 10.8, "Hall_mobility_cm2_V_s": 14.0, "cell_lengths_A": [6.139, 6.139, 6.139]}, "RPBE": {"Hall_coefficient_1e-10_m3_C": 1.17, "resistivity_uohm_cm": 10.8, "mean_free_path_nm": 8.82, "Hall_mobility_cm2_V_s": 11.0, "cell_lengths_A": [6.313, 6.313, 6.313]}}, "the_resistivity's_lab_check": "This method missed its lab check. At room temperature the main method differed from the measured phonon-limited resistivities of 10 compounds by a factor of 1.6 on average (7 too low). Studies of one compound can differ by 70%. It differed from 16 less certain values, most of which include defects' resistance, by a factor of 1.9 on average (15 too low)."}, "Hall_coefficient_at_295_K_for_assumed_scattering_1e-10_m3_C": {"r²SCAN": {"equal_mean_free_paths": 0.543, "equal_relaxation_times": 1.07}, "PBEsol": {"equal_mean_free_paths": 0.54, "equal_relaxation_times": 1.06}, "LAK": {"equal_mean_free_paths": 0.553, "equal_relaxation_times": 1.04}, "HSE06": {"equal_mean_free_paths": 0.555, "equal_relaxation_times": 1.02}, "r²SCAN with spin–orbit coupling": {"equal_mean_free_paths": 0.564, "equal_relaxation_times": 1.03}}, "its_mean_for_equal_paths": {"sign": "All 5 methods with a value have it positive, though they share that assumption.", "range_across_methods_1e-10_m3_C": 0.024, "as_percent_of_their_mean_size": 4.4}, "from_that_mean": {"r²SCAN": {"sign": "as of holes", "Hall_density_1e22_per_cm3": 11.5, "Hall_density_per_atom": 1.69, "Hall_mobility_for_each_nm_of_path_cm2_V_s": 0.606}, "PBEsol": {"sign": "as of holes", "Hall_density_1e22_per_cm3": 11.6, "Hall_density_per_atom": 1.7, "Hall_mobility_for_each_nm_of_path_cm2_V_s": 0.602}, "LAK": {"sign": "as of holes", "Hall_density_1e22_per_cm3": 11.3, "Hall_density_per_atom": 1.66, "Hall_mobility_for_each_nm_of_path_cm2_V_s": 0.619}, "HSE06": {"sign": "as of holes", "Hall_density_1e22_per_cm3": 11.3, "Hall_density_per_atom": 1.65, "Hall_mobility_for_each_nm_of_path_cm2_V_s": 0.624}, "r²SCAN with spin–orbit coupling": {"sign": "as of holes", "Hall_density_1e22_per_cm3": 11.1, "Hall_density_per_atom": 1.63, "Hall_mobility_for_each_nm_of_path_cm2_V_s": 0.616}}, "by_band_in_r²SCAN_for_equal_paths": {"about": "The bands near the Fermi level, upwards in energy, but for those with next to no part. Two that a screw axis sticks together on a face of the zone count as one.", "bands": [{"percent_of_the_conductivity": 12.3, "part_of_the_mean_Hall_coefficient_1e-10_m3_C": 0.426}, {"percent_of_the_conductivity": 43.5, "part_of_the_mean_Hall_coefficient_1e-10_m3_C": 0.424}, {"percent_of_the_conductivity": 44.2, "part_of_the_mean_Hall_coefficient_1e-10_m3_C": -0.307}]}, "magnetoresistance": {"about": "The rise of the resistivity in a field, in % and to no finer than 0.001, for equal paths. It depends only on the field times the path. A mean is over fields and currents along x, y and z. These values have no lab check.", "transverse_mean": {"r²SCAN": {"100 T nm": 0.37, "1000 T nm": 15.0}, "PBEsol": {"100 T nm": 0.37, "1000 T nm": 15.0}, "LAK": {"100 T nm": 0.37, "1000 T nm": 15.0}, "HSE06": {"100 T nm": 0.38, "1000 T nm": 15.0}, "r²SCAN with spin–orbit coupling": {"100 T nm": 0.34, "1000 T nm": 15.0}}, "longitudinal_mean": {"r²SCAN": {"100 T nm": 0.3, "1000 T nm": 9.1}, "PBEsol": {"100 T nm": 0.3, "1000 T nm": 9.1}, "LAK": {"100 T nm": 0.29, "1000 T nm": 9.0}, "HSE06": {"100 T nm": 0.29, "1000 T nm": 9.0}, "r²SCAN with spin–orbit coupling": {"100 T nm": 0.27, "1000 T nm": 8.8}}}, "Fermi_surface": {"r²SCAN": {"rho_lambda_1e-16_ohm_m2": 8.97, "mean_speed_1e5_m_s": 11.3, "ballistic_conductance_1e15_S_m2": {"(001)": 0.849, "(110)": 0.825, "(111)": 0.839}}, "PBEsol": {"rho_lambda_1e-16_ohm_m2": 8.98, "mean_speed_1e5_m_s": 10.7, "ballistic_conductance_1e15_S_m2": {"(001)": 0.848, "(110)": 0.824, "(111)": 0.838}}, "LAK": {"rho_lambda_1e-16_ohm_m2": 8.92, "mean_speed_1e5_m_s": 11.6, "ballistic_conductance_1e15_S_m2": {"(001)": 0.852, "(110)": 0.829, "(111)": 0.843}}, "HSE06": {"rho_lambda_1e-16_ohm_m2": 8.89, "mean_speed_1e5_m_s": 12.5, "ballistic_conductance_1e15_S_m2": {"(001)": 0.855, "(110)": 0.831, "(111)": 0.848}}, "r²SCAN with spin–orbit coupling": {"rho_lambda_1e-16_ohm_m2": 9.15, "mean_speed_1e5_m_s": 11.0, "ballistic_conductance_1e15_S_m2": {"(001)": 0.824, "(110)": 0.81, "(111)": 0.828}}}, "at_0_K": {"Hall_coefficient_1e-10_m3_C": {"r²SCAN": {"equal_mean_free_paths": 0.543, "equal_relaxation_times": 1.07}}, "largest_change_of_a_component_with_finer_meshes_and_sheets_in_r²SCAN": {"equal_mean_free_paths": {"1e-10_m3_C": 0.0, "percent_of_the_largest_component": 0.1}, "equal_relaxation_times": {"1e-10_m3_C": 0.001, "percent_of_the_largest_component": 0.1}}}, "copper_calculated_likewise": {"Hall_coefficient_at_295_K_1e-10_m3_C": {"with_the_phonons'_scattering": {"r²SCAN": -0.399, "PBEsol": -0.389, "RPBE": -0.477}, "equal_mean_free_paths": {"r²SCAN": -0.357, "PBEsol": -0.358, "LAK": -0.35, "HSE06": -0.375}, "equal_relaxation_times": {"r²SCAN": -0.452, "PBEsol": -0.453, "LAK": -0.444, "HSE06": -0.472}}, "transverse_magnetoresistance_at_100_T_nm_percent": {"r²SCAN": 0.027, "PBEsol": 0.027, "LAK": 0.027, "HSE06": 0.028}}, "structure_in_r²SCAN": {"conventional_cell": {"lengths_A": [6.1713, 6.1713, 6.1713], "angles_deg": [90.0, 90.0, 90.0]}, "primitive_vectors_A": [[0.0, 3.0856, 3.0856], [3.0856, 0.0, 3.0856], [3.0856, 3.0856, 0.0]], "fractional_sites": [["Li", 0.0, 0.0, 0.0], ["Li", 0.25, 0.25, 0.25], ["Au", 0.5, 0.5, 0.5], ["Ga", 0.75, 0.75, 0.75]]}, "notes_on_the_results": {"doubts": ["In HSE06 the program warned of a possible lower state, with a gap or unpaired spins, though true metals can get that warning too. None was searched for."]}, "run_times": ["r²SCAN relaxation of the crystal, with a search for lower electronic states, in our DFT code (4 atoms): 24 s on 32 vCPUs (AMD EPYC).", "r²SCAN Fermi sheets at 295 K, with their orbits in a magnetic field, in our DFT code (4 atoms): 250 s on 16 vCPUs (Intel Xeon).", "r²SCAN Fermi sheets at 0 K, with their orbits in a magnetic field, in our DFT code, 2 runs (4 atoms): 7 to 37 s each on 16 vCPUs (AMD EPYC 9R45, Intel Xeon).", "PBEsol Fermi sheets at 295 K, with their orbits in a magnetic field, in our DFT code (4 atoms): 72 s on 16 vCPUs (AMD EPYC 9755).", "LAK Fermi sheets at 295 K, with their orbits in a magnetic field, in our DFT code (4 atoms): 66 s on 16 vCPUs (Intel Xeon).", "HSE06 Fermi sheets at 295 K, with their orbits in a magnetic field, in our DFT code (4 atoms): 108 s on 16 vCPUs (Intel Xeon).", "r²SCAN with spin–orbit coupling Fermi sheets at 295 K, with their orbits in a magnetic field, in our DFT code (4 atoms): 107 s on 16 vCPUs (AMD EPYC).", "r²SCAN phonons and their Hall coefficient, in our DFT code (4 atoms): 279 s on 32 vCPUs (AMD EPYC).", "PBEsol relaxation of the crystal, with a search for lower electronic states, in our DFT code (4 atoms): 15 s on 32 vCPUs (AMD EPYC).", "PBEsol phonons and their Hall coefficient, in our DFT code (4 atoms): 410 s on 32 vCPUs (AMD EPYC 9755).", "RPBE relaxation of the crystal, with a search for lower electronic states, in our DFT code (4 atoms): 15 s on 32 vCPUs (AMD EPYC).", "RPBE phonons and their Hall coefficient, in our DFT code (4 atoms): 143 s on 32 vCPUs (AMD EPYC)."]}